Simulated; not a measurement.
{"title": "A matched pair for the selective deposition of Ru: Ru(acac)₃, with no inhibitor, on Pt(111) and on Si₃N₄", "precursor": "Ru(acac)₃ [tris(acetylacetonato)ruthenium]", "co-reactant": "H₂ [hydrogen]", "series": ["Selective deposition: Ru(acac)₃ [tris(acetylacetonato)ruthenium], with no inhibitor, on two surfaces. The first is each member in turn, and the second is amorphous Si₃N₄ with 4.3 NH₂ and 4.3 NH per nm²"], "method": "Plane-wave PAW DFT, on periodic slabs. Learned potentials quenched any glass and proposed the poses and paths, and r²SCAN+rVV10 refined the lowest, so it gives the structures, bond lengths and charges. The other functionals' energies are single points on those structures, with hybrids only where the slab has a gap. A lower pose or path may exist, and only a few sorts of first reaction were searched.", "known_errors": "Such calculations failed our test of whether they predict a measured selectivity. A kinetic rule, which we fixed beforehand, turned their energies into a call of growth on one surface, on the other, or with no selectivity. It was right for 22 of 50 published cases (44%), where always saying “no selectivity” is right for 25. Of the 25 selective cases it got 6 and had 3 backwards, and it called 9 of the other 25 selective. Where all the functionals agreed it was right for 19 of 38. On 24 further cases it got 11, as does that same guess. This tests the slabs, the energies and that rule together, and says nothing of any one energy's accuracy. The simpler comparisons of rates that are given here weren't tested themselves, and neither they nor the methods' agreement should be read as a forecast of whether or where a film grows. Each surface is one small, ideal patch, which is taken to stay as it is. A rate is that of the most reactive site that was found, however scarce, so a face with few such sites can seem as reactive as one with many. Steps, grain boundaries, dirt, later reactions, the precursor's decomposition in the gas and the growth of nuclei are left out, so a ratio of first steps' rates isn't a film's selectivity. This method's transition states missed our check against measurements: r²SCAN+rVV10 put 18 of 19, mostly of small molecules on silicon and metals, lower against the gas than experiments do, and was off by 0.38 eV on average (76% of their mean size, or 3.7 decades in a rate at 250 °C), and rev-vdW-DF2 by 0.30 eV (59%). A second check judged r²SCAN+rVV10's mean errors by pass marks that we fixed beforehand. Its measurements are mostly of small molecules, and its desorptions mostly of weakly bound ones, near 200 K. The 55 free-energy barriers to desorption from metals were 22% off, mostly too high, which passes, but is no better than guessing one value for all (rev-vdW-DF2 was 30% off, mostly too low, and misses). Without Au and Ag r²SCAN+rVV10's error is 32%, which would miss. The 31 on bare oxides and graphite were 18% off, which passes (rev-vdW-DF2 was 29% off, and misses). The 20 prefactors of desorption were 1.5 decades off, mostly too high, which only just passes, but is no better than guessing one value for all. The 16 free-energy barriers to a first reaction on metals were 26% off, mostly too low, which misses (rev-vdW-DF2 was 26% off, mostly too low, and misses). The 14 free-energy barriers to a layer's decomposition on metals were 51% off, mostly too high, which misses, and is no better than guessing one value for all (rev-vdW-DF2 was 50% off, and misses). The worst was four times too high, in a perfect layer that left its fragments no free site, and 3 more layers gave no value. The 10 chances that a precursor reacts at a collision were 4.2 decades off, too high in 8, which misses, and is no better than guessing one value for all (rev-vdW-DF2 was 4.0 decades off, too high in 8, and misses). About half of those references are our estimates from the dose that saturates a face, whereas the calculation is for its best site. The 12 chances that H₂ or CH₄ reacts at a collision with a metal were 1.6 decades off, too high in 12, which passes (rev-vdW-DF2 was 1.0 decades off, too high in 10, and passes). The 43 full layers' densities were 27% off, which misses. On metals the outcome was right for 42 of 43 molecules that react on heating, and 18 of 27 that leave whole, which misses. Another 5 of its slowest cases hadn't ended. No rate was checked for a precursor of Mo, Ru or Hf, on a native oxide, or for any precursor on a layer. The Si₃N₄ slab isn't in its lowest form. The values here count from the slab as it was prepared, unless they say otherwise.", "definitions": "Energies are electronic ones, in eV, with no zero-point term. A binding energy, a top and a reaction energy count from the surface and the molecule apart, and are negative where they lie lower. A reaction's top is its highest saddle, or what stands in for one, and its products may lie higher still. Its barrier is that top above the whole molecule's bound state, as it's given. No barrier was searched between that state and the gas or a path's start, so the desorption barrier is taken as the binding's size. A reaction's values are those of the site where its path was followed, and its product may lie lower at another. A table of the fastest reaction's rates takes each method's own fastest at each temperature. A star marks what is bound to the surface, and ·H a molecule or ligand that has taken up a hydrogen.", "rates": {"about": "Rates are by transition-state theory, from each named method's energies on r²SCAN+rVV10's structures, with a value for each temperature. The spread is the range of the methods' logarithms. rev-vdW-DF2 and optB88-vdW are close kin, so their agreement shows little. Gases are ideal, with their translation, rigid rotation, symmetry number and spin. Calculated vibrations are r²SCAN+rVV10's harmonic ones, of the whole molecule and of the surface's light atoms that it engages. A small imaginary one counts as real, and any under 50 cm⁻¹ is raised to that. Estimated vibrations come from a rule of ours, which turns a gas's rigid motions into soft vibrations and is fitted to calculated ones, so their prefactors are only typical ones. On 919 calculated states, most of them outside that fit, it misses the free energy's thermal part by 12% on average (about 13-fold in a rate at 280 °C), and by far more with bulky ligands, so it's shifted to match a like calculated state where there is one. Every site is taken to cover 0.2 nm², to match the calculated one, to ignore its neighbours and to trap each molecule that strikes it while it's empty. Desorption follows from that by detailed balance. “At once” marks a constant over kT/h, about 10¹³ s⁻¹, where this theory fails and no spread is given. A reaction's rate is how fast an unreacted site is converted for good, if that were its only reaction. A product can fall back until its by-product leaves, or until a further step uses it up, which is assumed to take a second. Only the time that a site spends unreacted is counted, so a rate can exceed that step's. A reaction with no barrier, whose product lies below the bound molecule, is taken straight from the gas, with no wait as that molecule, so its rate is an upper limit. An H atom that splits off an arriving molecule on a metal is assumed not to return. The rate includes the wait for a molecule, so it can't exceed the collisions, and methods that all reach that limit may still differ on the barrier. Tunnelling, other conformers and a weakly bound molecule's free gliding are left out, so the spread isn't the whole error. These are single steps on an ideal face, and not rates of growth.", "celsius": [150, 250, 350], "pressures_Pa": {"precursor": 10, "co-reactant": 100}}, "surfaces": {"Pt(111)": {"is": "bare Pt(111)", "work_function_eV": {"r²SCAN+rVV10": 5.81}}, "Si₃N₄": {"is": "amorphous Si₃N₄ with 4.3 NH₂ and 4.3 NH per nm²", "note": "This is one patch of 1.2 nm² of one glass, whose sites differ from each other and from other patches'. Its top has tetrahedra that share an edge, which may be unusually reactive.", "slab's_band_edges_from_the_vacuum_eV": {"r²SCAN+rVV10": {"highest_filled": -4.53, "lowest_empty": -0.76}, "HSE06-D3(BJ)": {"highest_filled": -5.15, "lowest_empty": -0.75}}}}, "precursor_on_the_clean_surfaces": {"Pt(111)": {"cell": "1.67 nm², 100 atoms before the gas, 3×3 k-points and 570 eV", "doubts": ["Some of these results are doubtful; see the notes after them."], "whole_molecule": {"held_by": "2 bonds between its C and the face's Pt, 2 bonds between its Ru and the face's Pt and 2 bonds between its O and the face's Pt", "shortest_distances_Å": {"its C to the face's Pt": 2.15, "its Ru to the face's Pt": 2.68, "its O to the face's Pt": 2.21}, "its_most_stretched_bond": "Ru–O, by 115%", "bader_charge_of_the_bound_molecule_e": 0.17, "binding_energy_eV": {"r²SCAN+rVV10": -3.05, "rev-vdW-DF2": -2.26, "optB88-vdW": -2.41, "spread": "0.79 eV (26%)"}, "vibrations": "calculated", "desorption": {"log10_prefactor_per_second_at_250_C": 21.7, "log10_rate_constant_per_second": {"r²SCAN+rVV10": [-14.5, -7.6, -2.9], "rev-vdW-DF2": [-5.0, 0.1, 3.6], "optB88-vdW": [-6.8, -1.3, 2.3], "spread": [9.5, 7.7, 6.5]}}}, "fastest_reaction_by_r²SCAN+rVV10_at_250_C": {"equation": "Ru(acac)₃ → C₁₅H₂₀O₆Ru* + H*, by C–H scission", "sort": "scission of one of its C–H bonds", "lengths_at_its_top_Å": {"C–H, parting": 1.44}, "bader_charge_of_the_gas's_atoms_at_its_end_e": -0.01, "barrier_eV": {"r²SCAN+rVV10": 1.32, "rev-vdW-DF2": 1.25, "optB88-vdW": 1.42, "spread": "0.17 eV (13%)"}, "top_eV": {"r²SCAN+rVV10": -1.74, "rev-vdW-DF2": -1.0, "optB88-vdW": -0.98, "spread": "0.76 eV (44%)"}, "reaction_energy_eV": {"r²SCAN+rVV10": -3.21, "rev-vdW-DF2": -2.4, "optB88-vdW": -2.38, "spread": "0.83 eV (26%)"}, "vibrations": "calculated", "log10_prefactor_per_second_at_250_C": 11.8}, "log10_rate_of_the_fastest_reaction_per_site_per_second": {"r²SCAN+rVV10": [-2.1, 0.3, 2.2], "rev-vdW-DF2": [-1.6, 1.0, 2.6], "optB88-vdW": [-2.0, -0.7, 1.3], "spread": [0.5, 1.7, 1.3]}, "other_reactions": [{"equation": "Ru(acac)₃ → Ru(acac)₂* + acac*", "doubts": ["Some of these results are doubtful; see the notes after them."], "r²SCAN+rVV10": {"top_eV": -2.15, "reaction_energy_eV": -2.84}, "notes_on_the_results": {"doubts": ["At 250 °C its product mostly falls back.", "Its reaction energy is that of a lower form of the product, to which no way was calculated."]}}], "notes_on_the_results": {"doubts": ["The bound molecule has a bond far longer than in the gas (Ru–O, by 115%), so it's only loosely called whole. Its binding, and the barriers that count from it, are those of a molecule that has already opened or partly come apart.", "The program warned of the electronic state or energy of the bound molecule (unconfirmed state)."]}}, "Si₃N₄": {"cell": "2.33 nm², 210 atoms before the gas, 1×1 k-points and 540 eV", "doubts": ["Some of these results are doubtful; see the notes after them."], "whole_molecule": {"held_by": "1 hydrogen bond between its O and the face's H", "shortest_distances_Å": {"its O to the face's H": 2.14}, "bader_charge_of_the_bound_molecule_e": -0.03, "binding_energy_eV": {"r²SCAN+rVV10": -1.18, "rev-vdW-DF2": -0.99, "optB88-vdW": -1.36, "HSE06-D3(BJ)": -1.31, "spread": "0.37 eV (31%)"}, "vibrations": "calculated", "desorption": {"log10_prefactor_per_second_at_250_C": 20.3, "log10_rate_constant_per_second": {"r²SCAN+rVV10": [7.5, 10.0, 11.6], "rev-vdW-DF2": [9.8, 11.8, "at once"], "optB88-vdW": [5.4, 8.3, 10.2], "HSE06-D3(BJ)": [5.9, 8.7, 10.5], "spread": [4.4, 3.5, null]}}}, "fastest_reaction_by_r²SCAN+rVV10_at_250_C": {"equation": "N–H* + Ru(acac)₃ → N–Ru(acac)₂* + Hacac", "sort": "exchange of its acac with the face's N–H", "lengths_at_its_top_Å": {"N–H, parting": 1.03, "H–O, forming": 1.74, "Ru–N, forming": 2.65}, "barrier_eV": {"r²SCAN+rVV10": 1.64, "rev-vdW-DF2": 1.6, "optB88-vdW": 1.5, "HSE06-D3(BJ)": 1.66, "spread": "0.16 eV (10%)"}, "top_eV": {"r²SCAN+rVV10": 0.45, "rev-vdW-DF2": 0.61, "optB88-vdW": 0.15, "HSE06-D3(BJ)": 0.35, "spread": "0.46 eV (102%)"}, "reaction_energy_with_the_by_product_in_the_gas_eV": {"r²SCAN+rVV10": 0.85, "rev-vdW-DF2": 0.79, "optB88-vdW": 0.59, "HSE06-D3(BJ)": 0.57, "spread": "0.28 eV (33%)"}, "the_same_with_the_product_settled_to_a_lower_form_which_the_rates_do_not_use_eV": {"r²SCAN+rVV10": 0.0, "rev-vdW-DF2": -0.03, "optB88-vdW": -0.18, "HSE06-D3(BJ)": -0.25, "spread": "0.25 eV"}, "desorption_barrier_of_the_by_product_eV": {"r²SCAN+rVV10": 1.43, "rev-vdW-DF2": 1.29, "optB88-vdW": 1.54, "HSE06-D3(BJ)": 1.27, "spread": "0.27 eV (19%)"}, "vibrations": "calculated", "log10_prefactor_per_second_at_250_C": 12.7}, "log10_rate_of_the_fastest_reaction_per_site_per_second": {"r²SCAN+rVV10": [-10.1, -8.9, -8.1], "rev-vdW-DF2": [-11.9, -10.3, -9.3], "optB88-vdW": [-6.4, -5.9, -5.6], "HSE06-D3(BJ)": [-8.8, -7.8, -7.2], "spread": [5.5, 4.4, 3.7]}, "notes_on_the_results": {"doubts": ["D3's coefficients for Ru switch near these structures, by a step of about 0.13 eV for each such atom, so HSE06-D3(BJ)'s values are less sure."]}}}, "co_reactant_on_the_clean_surface": {"Pt(111)": {"cell": "1.07 nm², 64 atoms before the gas, 3×3 k-points and 570 eV", "doubts": ["Some of these results are doubtful; see the notes after them."], "whole_molecule": {"held_by": "no bond or hydrogen bond, going by distances", "shortest_distances_Å": {"its H to the face's Pt": 2.55}, "bader_charge_of_the_bound_molecule_e": -0.01, "binding_energy_eV": {"r²SCAN+rVV10": -0.08, "rev-vdW-DF2": -0.05, "optB88-vdW": -0.07, "spread": "0.03 eV"}, "vibrations": "calculated", "desorption": {"log10_prefactor_per_second_at_250_C": 11.1, "log10_rate_constant_per_second": {"r²SCAN+rVV10": [11.1, 11.1, 11.1], "rev-vdW-DF2": [11.4, 11.4, 11.3], "optB88-vdW": [11.2, 11.2, 11.2], "spread": [0.3, 0.3, 0.2]}}}, "fastest_reaction_by_r²SCAN+rVV10_at_250_C": {"equation": "H₂ → H* + H* (one of its paths)", "doubts": ["Some of these results are doubtful; see the notes after them."], "sort": "a reaction in which its H–H bond parts", "bader_charge_of_the_gas's_atoms_at_its_end_e": -0.01, "reaction_energy_eV": {"r²SCAN+rVV10": -1.05, "rev-vdW-DF2": -0.78, "optB88-vdW": -0.69, "spread": "0.36 eV (34%)"}, "vibrations": "calculated", "notes_on_the_results": {"doubts": ["No barrier was found on the path to its product. By r²SCAN+rVV10 at 250 °C its H could return within a second, so its rate holds only if that H is carried off."]}}, "log10_rate_of_the_fastest_reaction_per_site_per_second": {"r²SCAN+rVV10": [6.3, 6.2, 6.2], "rev-vdW-DF2": [6.3, 6.2, 6.2], "optB88-vdW": [6.3, 6.2, 6.2], "spread": [0.0, 0.0, 0.0]}, "other_reactions": [{"equation": "H₂ → H* + H* (one of its paths)", "doubts": ["Some of these results are doubtful; see the notes after them."], "r²SCAN+rVV10": {"top_eV": -0.06, "reaction_energy_eV": -1.05}, "notes_on_the_results": {"doubts": ["Its saddle is very loose, or another motion's."]}}], "notes_on_the_results": {"doubts": ["The program warned of the electronic state or energy of the bound molecule (unconfirmed nonmagnetic state)."]}}}, "co_reactant_on_what_the_precursor_leaves_at_250_C": {"Si₃N₄": {"the_fragment": "It's the product of N–H* + Ru(acac)₃ → N–Ru(acac)₂* + Hacac. The fragment is taken as given. By r²SCAN+rVV10 at 250 °C and 10 Pa it forms at 10^-8.9 s⁻¹ for each site. An atom that is called the face's may be the fragment's.", "cell": "2.33 nm², 238 atoms before the gas, 1×1 k-points and 540 eV", "doubts": ["Some of these results are doubtful; see the notes after them."], "whole_molecule": {"held_by": "no bond or hydrogen bond, going by distances", "shortest_distances_Å": {"its H to the face's C": 2.79}, "bader_charge_of_the_bound_molecule_e": 0.0, "binding_energy_eV": {"r²SCAN+rVV10": -0.1, "rev-vdW-DF2": -0.08, "optB88-vdW": -0.11, "HSE06-D3(BJ)": -0.1, "spread": "0.03 eV (30%)"}, "vibrations": "calculated", "desorption": {"log10_prefactor_per_second_at_250_C": 12.8, "log10_rate_constant_per_second": {"r²SCAN+rVV10": [12.7, 12.8, 12.8], "rev-vdW-DF2": [12.9, 12.9, 12.8], "optB88-vdW": [12.5, 12.6, 12.6], "HSE06-D3(BJ)": [12.6, 12.7, 12.7], "spread": [0.4, 0.3, 0.2]}}}, "fastest_reaction_by_r²SCAN+rVV10_at_250_C": {"equation": "Ru(acac)₂* + H₂ → RuH(acac)* + Hacac", "doubts": ["Its top is the highest structure on the lowest way through all that DFT's search calculated, and may be no true saddle.", "Some of these results are doubtful; see the notes after them."], "sort": "transfer of its hydrogen to the fragment's acac", "lengths_at_its_top_Å": {"H–H, parting": 1.02, "H–O, forming": 1.21, "Ru–H, forming": 1.73}, "barrier_eV": {"r²SCAN+rVV10": 1.21, "rev-vdW-DF2": 1.22, "optB88-vdW": 1.26, "HSE06-D3(BJ)": 1.19, "spread": "0.07 eV (6%)"}, "top_eV": {"r²SCAN+rVV10": 1.11, "rev-vdW-DF2": 1.13, "optB88-vdW": 1.15, "HSE06-D3(BJ)": 1.08, "spread": "0.07 eV (6%)"}, "reaction_energy_with_the_by_product_in_the_gas_eV": {"r²SCAN+rVV10": 1.41, "rev-vdW-DF2": 1.31, "optB88-vdW": 1.58, "HSE06-D3(BJ)": 1.04, "spread": "0.54 eV (38%)"}, "vibrations": "calculated", "log10_prefactor_per_second_at_250_C": 10.1, "notes_on_the_results": {"doubts": ["An approximate top stands in for its transition state, so its rate is rough."]}}, "log10_rate_of_the_fastest_reaction_per_site_per_second": {"r²SCAN+rVV10": [-10.3, -7.7, -6.0], "rev-vdW-DF2": [-10.6, -7.9, -6.1], "optB88-vdW": [-10.9, -8.1, -6.3], "HSE06-D3(BJ)": [-10.0, -7.4, -5.7], "spread": [0.9, 0.7, 0.6]}, "notes_on_the_results": {"doubts": ["D3's coefficients for Ru switch near these structures, by a step of about 0.12 eV for each such atom, so HSE06-D3(BJ)'s values are less sure."]}}}, "comparison": {"about": "These are calculated steps on ideal slabs, and no forecast of whether or where a film grows, even where the methods agree. A rule that we built on such steps called 22 of 50 published cases of selective deposition rightly (44%), where always saying “no selectivity” gets 25. What follows comes from the same states as the rates above. The precursor's uptake is how often an empty site gains it for at least a second. Where the bound molecule stays that long, every collision is assumed to count, less any that a calculated saddle before that state turns back. Otherwise it's the collisions times the chance of its likeliest reaction that leaves its central atom there. It has a range where a product can fall back or carry that atom off, or where the whole molecule, if it ignored its neighbours, would fill most sites but leaves within a second, as the further step that uses that state up takes a second or no time. Where r²SCAN+rVV10 has a by-product leave within that second, its calculated exit is the further step, and gives no range.", "log10_of_the_precursor's_uptake_on_Pt(111)_over_that_on_Si₃N₄": {"r²SCAN+rVV10": [14.2, 13.0, 12.1], "rev-vdW-DF2": [16.0, 14.3, 12.4], "optB88-vdW": [10.5, 10.0, "8.5 to 9.6"], "spread": [5.5, 4.3, 3.9]}, "at_250_C": "By r²SCAN+rVV10, on Pt(111) the precursor binds by 3.1 eV and stays, and is assumed to be taken up at every collision, which is an upper limit, as any barrier on its way in is left out. On Pt(111) its bound state already has a bond far longer than in the gas, and so is partly reacted. On Si₃N₄ the precursor is taken up by reacting (N–H* + Ru(acac)₃ → N–Ru(acac)₂* + Hacac), at about 10^-9 s⁻¹. Its calculated uptake is at least tenfold faster on Pt(111) by all 3 methods."}, "run_times": {"about": "Measured hours of all the calculations that this pair draws on, most of which other records share. A card is a GPU.", "programs": ["dft", "dft", "PET-MAD-S 1.6.0", "dft-python", "simple-dftd3 1.7"], "r²SCAN+rVV10": {"core_hours": 10091.62}, "rev-vdW-DF2": {"core_hours": 242.71}, "optB88-vdW": {"core_hours": 190.42}, "HSE06-D3(BJ)": {"core_hours": 173.87, "card_hours": 0.01}, "ωB97M-V": {"core_hours": 55.15}, "searches, and other runs": {"core_hours": 960.37, "card_hours": 0.15}}}